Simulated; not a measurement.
{"formula": "KYCuSe3", "space_group": "P2_1/m", "property": "Bader charges", "method": {"name": "r²SCAN+rVV10, with Bader's analysis of the density", "program": "our DFT code", "known_error": "In our tests on over 100 crystals, our DFT code's and VASP's mean charges of an element differed by 0.01 e in the median, and by about 0.3 e at most, in perchlorates, where our DFT code's match a calculation with all the electrons."}, "notes": ["Sites are numbered by element in the order of the structure's list, and are given only where an element's atoms differ by 0.05 e or more.", "A Bader charge is not an oxidation state: in a salt it's usually smaller, and in an alloy it also counts how the atoms share the space.", "Our own script averages the atoms' charges, and gives any maximum of the density on a bond between two like atoms of a non-metal or metalloid to those atoms.", "Electrons between the atoms, as in an electride, count as an atom's unless the density has a maximum there."], "values": {"mean_charges_e": {"K": 0.82, "Y": 1.94, "Cu": 0.43, "Se": -1.06}, "charges_of_unlike_sites_e": {"Se1": -1.12, "Se2": -1.29, "Se3": -0.78}, "mean_basin_volumes_Å3": {"K": 21.0, "Y": 14.9, "Cu": 13.8, "Se": 35.8}}, "structure": {"cell": {"a": 8.926, "b": 4.038, "c": 9.383, "beta": 107.28}, "sites": [["K", "2e", 0.2027, 0.25, 0.239], ["Y", "2e", 0.6751, 0.25, 0.1436], ["Cu", "2e", 0.083, 0.25, 0.6004], ["Se", "2e", 0.1044, 0.25, 0.8625], ["Se", "2e", 0.5394, 0.25, 0.8292], ["Se", "2e", 0.8054, 0.25, 0.4692]], "relaxed_in": "r²SCAN+rVV10", "starting_structure": "a calculated one from the Alexandria database"}, "ground_state": {"method": "r²SCAN+rVV10", "program": "our DFT code", "energy_above_hull_meV_per_atom": 69, "magnetic_order": "none"}, "notes_on_the_results": {"notes": ["The basins leave out 3% of the cell, where the density is under 0.001 electrons per bohr³."]}, "run_times": {"this_property": ["Our DFT code, r²SCAN+rVV10 single point with Bader charges (12 atoms, 300 k-points): 46 s on 16 vCPUs (Intel Xeon)."]}}